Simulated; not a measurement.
{"material": "amorphous Hf₀.₉Lu₀.₁O₁.₉₅ on monolayer MoTe₂", "family": "amorphous insulators on monolayer channels", "design": {"channel": "MoTe2", "host": "Hf", "guest": "Lu", "share": 0.1, "nitrogen": 0}, "what": "one periodic stack of amorphous Hf₀.₉Lu₀.₁O₁.₉₅ and monolayer MoTe₂, with two interfaces", "formula": "Hf41Lu4Mo12H8O92Te24", "method": "A stack is periodic, with one perfect trigonal prismatic sheet of 12 formula units between the two faces of a film of the insulator. The film was melted and quenched alone by the learned potential PET-MAD, with every mass set to 25 u, and four hydrogens on each face, which extra anions balance (two H₂O in an oxide). Restraints kept it within 21 Å, the anions apart, and each hydrogen on an anion near its face. That potential, with D3's dispersion, laid the sheet on the film and set the stack's height. Then r²SCAN+rVV10 relaxed its atoms for up to about eight steps at Γ, and r²SCAN at one other k-point lined up the sheet and the film's middle by the potentials at their atoms. The insulator's edges are medians over 6 cells of the glass alone, which PET-MAD quenched and r²SCAN relaxed. They are from PBE0 with 1/ε∞ of exact exchange, in one snapshot of PET-MAD's zero-point and 300 K vibrations. The sheet is cut from the 2H crystal, as r²SCAN+rVV10 relaxes that. Its edges are the free sheet's in HSE06, each moved as spin–orbit coupling moves r²SCAN's. The code is our DFT code, but for the crystal, the spin–orbit shifts and the glass's ε∞, which are VASP's.", "check_against_measurements": {"summary": "This method failed its check, against 20 barriers for holes by photoemission on MoS₂ and WS₂ of one or more layers. A change of insulator was 1.31 eV off (root mean square), where 0.5 was allowed and predicting no change gives 1.28. The values were 1.0 eV off, and the worst, one each of TiO₂ and ZnO, 2.5 eV. Three changes of channel on silica were 0.95 eV off, against 0.57. Six conduction edges by internal photoemission were from 0.4 eV too low to 1.4 eV too high. These figures are from before hydrogen was tethered to the anions in the melt. The channel's gap, which the barrier for electrons subtracts, is unchecked, as are the density, the permittivity and the bonds.", "properties": {}}, "caveats": ["The barriers rest on the dipoles of the film's faces, which the potential and the assumed amount of hydrogen set, and the standard errors leave that out. The potential feels no long-range field, and nothing keeps a film unpolarised. So a stack's barriers are for the film's middle, between faces whose own can differ by 2 eV. An insulator that is grown on a sheet may meet it quite differently, and its screening of the sheet's gap isn't included.", "A stack has a gap if r²SCAN gives it over 0.3 eV at its one k-point. The others are averaged in, and the mean is unsound if they are the majority.", "By our own rule, a cell is partly crystallised if its cations' strongest Bragg peak is over half a perfect crystal's. Glassy ones have 0.15 to 0.4 of it, and some lie between.", "The hybrid's gaps of these glasses can miss those of real films by about 2 eV either way. Silica's is 9.9 eV against a measured 8.9 (Afanas'ev and Stesmans, 2000).", "The quick quench leaves defects in some films, such as molecules of water, or silicon with under four anions."], "this_stack": {"electron_barrier_ev": 1.993, "hole_barrier_ev": 2.822, "r2scan_gap_at_one_k_point_ev": 1.481}, "mean_of_all_stacks": {"electron_barrier_ev": 1.745, "hole_barrier_ev": 3.071, "percent_with_a_gap": 100.0}, "partly_crystallised": false, "strongest_bragg_peak_of_the_cations": 0.211, "closest_pair_across_without_hydrogen": {"atoms": "Te–O", "angstrom": 3.2}, "hydrogens_on_no_anion": 0, "oxygens_with_two_or_more_hydrogens": 0, "quench_ps": 14.4, "structure_from_learned_potential": {"lattice_angstrom": [[12.271, 0.0, 0.0], [-6.135, 10.627, 0.0], [0.0, 0.0, 23.768]], "sites_fractional": [["Mo", 0.1796, 0.6871, 0.0662], ["Te", 0.8487, 0.3506, 0.9904], ["Te", 0.8446, 0.3519, 0.1412], ["Mo", 0.3447, 0.0189, 0.0641], ["Te", 0.0122, 0.6861, 0.9899], ["Te", 0.0092, 0.6824, 0.1394], ["Mo", 0.179, 0.187, 0.0661], ["Te", 0.8447, 0.8528, 0.9918], ["Te", 0.8481, 0.8524, 0.1436], ["Mo", 0.3457, 0.5223, 0.0681], ["Te", 0.0085, 0.1828, 0.9924], ["Te", 0.0132, 0.1861, 0.1426], ["Mo", 0.5115, 0.8535, 0.0669], ["Te", 0.1796, 0.5205, 0.9917], ["Te", 0.1786, 0.5211, 0.143], ["Mo", 0.5128, 0.3553, 0.0651], ["Te", 0.1779, 0.0202, 0.9896], ["Te", 0.181, 0.0215, 0.1404], ["Mo", 0.6794, 0.6868, 0.0677], ["Te", 0.3446, 0.3571, 0.9921], ["Te", 0.3463, 0.3533, 0.1419], ["Mo", 0.844, 0.0178, 0.0683], ["Te", 0.5124, 0.6865, 0.9919], ["Te", 0.513, 0.6881, 0.1435], ["Mo", 0.6805, 0.1851, 0.065], ["Te", 0.3456, 0.8515, 0.9895], ["Te", 0.3445, 0.8547, 0.1419], ["Mo", 0.8434, 0.5169, 0.0649], ["Te", 0.5134, 0.1873, 0.989], ["Te", 0.5133, 0.1872, 0.1373], ["Mo", 0.013, 0.8536, 0.066], ["Te", 0.6784, 0.522, 0.9902], ["Te", 0.6786, 0.518, 0.1415], ["Mo", 0.0135, 0.353, 0.0675], ["Te", 0.6787, 0.0167, 0.9907], ["Te", 0.6778, 0.0202, 0.1426], ["O", 0.4589, 0.4585, 0.6987], ["O", 0.5707, 0.7729, 0.5483], ["O", 0.1034, 0.4817, 0.4861], ["O", 0.154, 0.8317, 0.6228], ["O", 0.9337, 0.8182, 0.6647], ["O", 0.4042, 0.7008, 0.6562], ["O", 0.0065, 0.2323, 0.5723], ["Hf", 0.7722, 0.5391, 0.3794], ["O", 0.1536, 0.0468, 0.3215], ["Hf", 0.6883, 0.9323, 0.5859], ["O", 0.5283, 0.1775, 0.5022], ["O", 0.6405, 0.03, 0.7337], ["O", 0.8282, 0.9018, 0.3435], ["O", 0.4648, 0.132, 0.736], ["Hf", 0.1985, 0.1696, 0.3864], ["O", 0.3525, 0.6591, 0.4839], ["O", 0.2985, 0.2674, 0.7595], ["Hf", 0.4687, 0.4552, 0.3878], ["O", 0.0152, 0.784, 0.7919], ["Hf", 0.31, 0.5957, 0.3929], ["O", 0.2688, 0.4503, 0.5653], ["Hf", 0.4888, 0.9538, 0.3624], ["Hf", 0.8253, 0.4866, 0.538], ["O", 0.5831, 0.9028, 0.3002], ["Hf", 0.265, 0.9714, 0.3027], ["O", 0.911, 0.6466, 0.3208], ["Hf", 0.1817, 0.6708, 0.5153], ["Hf", 0.4624, 0.2934, 0.7235], ["O", 0.6436, 0.4264, 0.5581], ["O", 0.4544, 0.7759, 0.3915], ["O", 0.5574, 0.3847, 0.7929], ["Hf", 0.539, 0.0792, 0.6725], ["O", 0.706, 0.8774, 0.6697], ["Lu", 0.4052, 0.986, 0.5331], ["Hf", 0.5097, 0.3295, 0.4965], ["O", 0.542, 0.7264, 0.7656], ["O", 0.393, 0.0454, 0.6186], ["O", 0.724, 0.6194, 0.8031], ["O", 0.1209, 0.0398, 0.5858], ["O", 0.8066, 0.3494, 0.4846], ["O", 0.4318, 0.1331, 0.2698], ["O", 0.1525, 0.3772, 0.7829], ["O", 0.9133, 0.769, 0.4128], ["Hf", 0.0825, 0.6625, 0.7819], ["O", 0.1747, 0.5729, 0.342], ["Hf", 0.0692, 0.6493, 0.3558], ["Hf", 0.0511, 0.3862, 0.6139], ["O", 0.6567, 0.7618, 0.4443], ["O", 0.9805, 0.8448, 0.5172], ["Hf", 0.5461, 0.5692, 0.77], ["O", 0.3388, 0.221, 0.6559], ["Hf", 0.1206, 0.2341, 0.7313], ["O", 0.6827, 0.3935, 0.3141], ["Hf", 0.097, 0.8533, 0.4503], ["O", 0.2167, 0.9594, 0.7272], ["Hf", 0.8166, 0.414, 0.6725], ["Hf", 0.2701, 0.3225, 0.8399], ["O", 0.0999, 0.8581, 0.254], ["O", 0.9286, 0.1325, 0.7091], ["O", 0.0951, 0.0637, 0.6989], ["O", 0.7572, 0.3263, 0.7565], ["O", 0.9198, 0.4837, 0.3861], ["Hf", 0.8983, 0.9648, 0.6783], ["O", 0.3774, 0.0585, 0.3703], ["O", 0.7834, 0.5696, 0.4672], ["Hf", 0.3511, 0.9587, 0.7864], ["O", 0.004, 0.6414, 0.5384], ["O", 0.4886, 0.0191, 0.841], ["O", 0.1446, 0.0238, 0.4364], ["O", 0.1364, 0.6449, 0.7064], ["O", 0.9518, 0.3571, 0.6895], ["Hf", 0.548, 0.8382, 0.4689], ["O", 0.3961, 0.8856, 0.7103], ["Hf", 0.5141, 0.2332, 0.3464], ["O", 0.384, 0.2957, 0.3402], ["O", 0.1316, 0.8395, 0.3624], ["O", 0.6909, 0.6477, 0.6972], ["Hf", 0.799, 0.7474, 0.4807], ["O", 0.1258, 0.2162, 0.4798], ["Hf", 0.8094, 0.195, 0.7367], ["Hf", 0.2249, 0.029, 0.6469], ["O", 0.4964, 0.5534, 0.5999], ["O", 0.3467, 0.7914, 0.5658], ["O", 0.3441, 0.8651, 0.3087], ["Lu", 0.6678, 0.1447, 0.4559], ["O", 0.1778, 0.5856, 0.5966], ["Hf", 0.3933, 0.6417, 0.5753], ["O", 0.8797, 0.2212, 0.814], ["O", 0.1499, 0.3415, 0.8917], ["O", 0.2393, 0.0105, 0.8337], ["O", 0.7757, 0.4385, 0.8804], ["Hf", 0.3463, 0.3809, 0.6261], ["O", 0.4159, 0.4894, 0.8286], ["O", 0.7108, 0.2196, 0.6602], ["Hf", 0.2601, 0.7532, 0.6517], ["O", 0.5914, 0.3719, 0.4103], ["Hf", 0.2862, 0.3708, 0.4919], ["O", 0.8971, 0.4064, 0.5933], ["O", 0.0977, 0.1361, 0.8092], ["O", 0.1257, 0.6876, 0.4348], ["O", 0.8792, 0.5635, 0.7409], ["O", 0.6338, 0.3965, 0.6743], ["O", 0.3709, 0.3088, 0.552], ["Hf", 0.9546, 0.3812, 0.4401], ["Hf", 0.8519, 0.7203, 0.7422], ["O", 0.8621, 0.1995, 0.4266], ["O", 0.8965, 0.8996, 0.7596], ["O", 0.772, 0.6941, 0.5647], ["O", 0.276, 0.4199, 0.41], ["O", 0.8717, 0.9852, 0.5939], ["O", 0.6531, 0.5982, 0.3625], ["O", 0.346, 0.2292, 0.8796], ["O", 0.6613, 0.0079, 0.5172], ["Lu", 0.9721, 0.8541, 0.3259], ["Hf", 0.0936, 0.9806, 0.7791], ["Hf", 0.5437, 0.8388, 0.7086], ["O", 0.4413, 0.5864, 0.3464], ["Hf", 0.6562, 0.5542, 0.6249], ["O", 0.2476, 0.7828, 0.8097], ["Hf", 0.0349, 0.3639, 0.8413], ["Hf", 0.0184, 0.0868, 0.5363], ["O", 0.2228, 0.8637, 0.5063], ["O", 0.4726, 0.9542, 0.4521], ["O", 0.0348, 0.1576, 0.3721], ["O", 0.6689, 0.967, 0.404], ["Hf", 0.9729, 0.7606, 0.5915], ["O", 0.1806, 0.3477, 0.6622], ["O", 0.8828, 0.9732, 0.4764], ["O", 0.8446, 0.5737, 0.624], ["O", 0.3515, 0.2644, 0.4451], ["Hf", 0.8672, 0.0401, 0.4022], ["O", 0.0231, 0.5184, 0.8348], ["Lu", 0.6255, 0.7722, 0.3527], ["O", 0.5623, 0.9552, 0.6264], ["O", 0.6137, 0.1476, 0.3694], ["O", 0.4852, 0.4903, 0.4719], ["Hf", 0.7394, 0.4534, 0.802], ["H", 0.7276, 0.408, 0.2793], ["H", 0.0772, 0.785, 0.2311], ["H", 0.4549, 0.1641, 0.2316], ["H", 0.5266, 0.8702, 0.2685], ["H", 0.5765, 0.079, 0.8385], ["H", 0.2814, 0.09, 0.8563], ["H", 0.4353, 0.2654, 0.8743], ["H", 0.864, 0.474, 0.8887]]}, "structure_after_r2scan": {"lattice_angstrom": [[12.271, 0.0, 0.0], [-6.135, 10.627, 0.0], [0.0, 0.0, 23.768]], "sites_fractional": [["Mo", 0.2384, 0.7005, 0.0753], ["Te", 0.8925, 0.3648, 0.996], ["Te", 0.8896, 0.3656, 0.1532], ["Mo", 0.3765, 0.02, 0.0741], ["Te", 0.0561, 0.6992, 0.0049], ["Te", 0.0538, 0.6958, 0.1418], ["Mo", 0.2372, 0.2016, 0.0748], ["Te", 0.8881, 0.8657, 0.9973], ["Te", 0.8901, 0.8664, 0.155], ["Mo", 0.3759, 0.521, 0.0767], ["Te", 0.0538, 0.1968, 0.006], ["Te", 0.0566, 0.2, 0.1452], ["Mo", 0.5562, 0.882, 0.0759], ["Te", 0.2251, 0.5346, 0.9969], ["Te", 0.2228, 0.534, 0.1549], ["Mo", 0.5557, 0.3819, 0.0751], ["Te", 0.2221, 0.0335, 0.9961], ["Te", 0.2238, 0.035, 0.1518], ["Mo", 0.7369, 0.6999, 0.0767], ["Te", 0.3892, 0.3705, 0.9971], ["Te", 0.3894, 0.3666, 0.1546], ["Mo", 0.8737, 0.0177, 0.0766], ["Te", 0.5566, 0.7008, 0.0069], ["Te", 0.5566, 0.7017, 0.1463], ["Mo", 0.7378, 0.1988, 0.0744], ["Te", 0.3903, 0.8666, 0.9959], ["Te", 0.3888, 0.8681, 0.1539], ["Mo", 0.8725, 0.5156, 0.0738], ["Te", 0.5571, 0.2015, 0.0044], ["Te", 0.5574, 0.201, 0.1428], ["Mo", 0.0557, 0.8802, 0.0752], ["Te", 0.7209, 0.5355, 0.9964], ["Te", 0.7227, 0.5314, 0.1541], ["Mo", 0.058, 0.3808, 0.0753], ["Te", 0.7224, 0.0309, 0.9964], ["Te", 0.7225, 0.0343, 0.1549], ["O", 0.4548, 0.4591, 0.6957], ["O", 0.5622, 0.7693, 0.5485], ["O", 0.0595, 0.4526, 0.5101], ["O", 0.1513, 0.8374, 0.6115], ["O", 0.9345, 0.818, 0.6607], ["O", 0.4003, 0.7108, 0.6546], ["O", 0.9981, 0.2243, 0.5691], ["Hf", 0.7446, 0.5113, 0.3772], ["O", 0.12, 0.012, 0.3478], ["Hf", 0.6874, 0.9307, 0.5822], ["O", 0.4986, 0.1708, 0.4992], ["O", 0.6389, 0.0326, 0.73], ["O", 0.8065, 0.8945, 0.3375], ["O", 0.46, 0.1323, 0.7317], ["Hf", 0.175, 0.1794, 0.3942], ["O", 0.3309, 0.6203, 0.4902], ["O", 0.2916, 0.2665, 0.7548], ["Hf", 0.4478, 0.4511, 0.3839], ["O", 0.0116, 0.7882, 0.7896], ["Hf", 0.2838, 0.5921, 0.3747], ["O", 0.2487, 0.4466, 0.5699], ["Hf", 0.4752, 0.9442, 0.3651], ["Hf", 0.8155, 0.4832, 0.535], ["O", 0.5574, 0.8868, 0.3001], ["Hf", 0.2408, 0.9521, 0.3124], ["O", 0.888, 0.6293, 0.3249], ["Hf", 0.17, 0.6581, 0.5113], ["Hf", 0.4572, 0.2933, 0.721], ["O", 0.6319, 0.4285, 0.5518], ["O", 0.4316, 0.7612, 0.3954], ["O", 0.5588, 0.3882, 0.7879], ["Hf", 0.5336, 0.0777, 0.6681], ["O", 0.7071, 0.8782, 0.6657], ["Lu", 0.3657, 0.974, 0.5255], ["Hf", 0.4883, 0.3282, 0.4964], ["O", 0.5422, 0.7285, 0.7617], ["O", 0.383, 0.0332, 0.6146], ["O", 0.7225, 0.6219, 0.8005], ["O", 0.1223, 0.0488, 0.5817], ["O", 0.7897, 0.3407, 0.4836], ["O", 0.4035, 0.112, 0.2757], ["O", 0.1522, 0.3825, 0.7796], ["O", 0.9107, 0.7973, 0.4109], ["Hf", 0.0797, 0.6693, 0.7784], ["O", 0.1591, 0.5725, 0.3167], ["Hf", 0.0469, 0.62, 0.3539], ["Hf", 0.0461, 0.3866, 0.6022], ["O", 0.6476, 0.7614, 0.4429], ["O", 0.974, 0.8426, 0.5132], ["Hf", 0.5442, 0.5702, 0.7671], ["O", 0.3416, 0.2209, 0.6501], ["Hf", 0.1056, 0.2336, 0.7294], ["O", 0.6506, 0.3674, 0.3125], ["Hf", 0.0889, 0.8864, 0.442], ["O", 0.211, 0.9557, 0.7224], ["Hf", 0.8132, 0.416, 0.6693], ["Hf", 0.2646, 0.3231, 0.8363], ["O", 0.0834, 0.8582, 0.2599], ["O", 0.9201, 0.1295, 0.7028], ["O", 0.0941, 0.0685, 0.6951], ["O", 0.7558, 0.3298, 0.7534], ["O", 0.9027, 0.4628, 0.3889], ["Hf", 0.8993, 0.9665, 0.6708], ["O", 0.3513, 0.0445, 0.3793], ["O", 0.7795, 0.5733, 0.4599], ["Hf", 0.3491, 0.961, 0.7831], ["O", 0.9936, 0.6355, 0.5323], ["O", 0.4871, 0.0193, 0.8363], ["O", 0.14, 0.0587, 0.4608], ["O", 0.1335, 0.6627, 0.7013], ["O", 0.9468, 0.3585, 0.684], ["Hf", 0.5333, 0.828, 0.4706], ["O", 0.397, 0.8914, 0.7082], ["Hf", 0.4836, 0.2163, 0.3505], ["O", 0.3544, 0.2806, 0.3411], ["O", 0.1138, 0.8043, 0.3687], ["O", 0.6878, 0.6487, 0.6938], ["Hf", 0.7903, 0.7457, 0.4779], ["O", 0.1134, 0.246, 0.4728], ["Hf", 0.8066, 0.198, 0.7311], ["Hf", 0.2197, 0.0311, 0.6434], ["O", 0.4827, 0.5484, 0.5974], ["O", 0.3431, 0.7958, 0.5549], ["O", 0.3267, 0.8551, 0.3131], ["Lu", 0.6491, 0.1391, 0.4586], ["O", 0.1797, 0.5999, 0.5959], ["Hf", 0.3822, 0.6397, 0.5765], ["O", 0.8849, 0.2252, 0.8069], ["O", 0.1468, 0.347, 0.8884], ["O", 0.2382, 0.0153, 0.8288], ["O", 0.7607, 0.4233, 0.8786], ["Hf", 0.3328, 0.3762, 0.6259], ["O", 0.4131, 0.4881, 0.8248], ["O", 0.7039, 0.221, 0.6575], ["Hf", 0.2598, 0.7666, 0.6477], ["O", 0.5674, 0.3613, 0.41], ["Hf", 0.2804, 0.4021, 0.4899], ["O", 0.8831, 0.403, 0.59], ["O", 0.0928, 0.1375, 0.8061], ["O", 0.1446, 0.6173, 0.4236], ["O", 0.8762, 0.5672, 0.7373], ["O", 0.6271, 0.3966, 0.6691], ["O", 0.3505, 0.3146, 0.5475], ["Hf", 0.9449, 0.3667, 0.4457], ["Hf", 0.8482, 0.7232, 0.7394], ["O", 0.8402, 0.1891, 0.4276], ["O", 0.8957, 0.9032, 0.7536], ["O", 0.7639, 0.6932, 0.561], ["O", 0.2558, 0.4263, 0.4029], ["O", 0.8722, 0.9801, 0.5861], ["O", 0.6395, 0.5882, 0.3611], ["O", 0.3358, 0.2285, 0.8785], ["O", 0.6597, 0.0012, 0.5122], ["Lu", 0.9393, 0.8332, 0.3248], ["Hf", 0.0911, 0.984, 0.7746], ["Hf", 0.5454, 0.8436, 0.7055], ["O", 0.4288, 0.5828, 0.3371], ["Hf", 0.6454, 0.5516, 0.6226], ["O", 0.2452, 0.7849, 0.8064], ["Hf", 0.0336, 0.3697, 0.8372], ["Hf", 0.0218, 0.0899, 0.5272], ["O", 0.1958, 0.8366, 0.4858], ["O", 0.4615, 0.9482, 0.4541], ["O", 0.0124, 0.1568, 0.3685], ["O", 0.647, 0.9544, 0.4003], ["Hf", 0.9651, 0.756, 0.5868], ["O", 0.1681, 0.3407, 0.6602], ["O", 0.878, 0.9768, 0.4702], ["O", 0.8357, 0.5724, 0.619], ["O", 0.3356, 0.2826, 0.443], ["Hf", 0.8449, 0.0331, 0.3979], ["O", 0.0165, 0.5211, 0.8291], ["Lu", 0.6074, 0.7629, 0.3514], ["O", 0.5645, 0.9567, 0.6238], ["O", 0.5907, 0.1375, 0.372], ["O", 0.4743, 0.4981, 0.4664], ["Hf", 0.7396, 0.4554, 0.8], ["H", 0.6903, 0.3738, 0.2768], ["H", 0.0692, 0.7955, 0.2315], ["H", 0.4341, 0.136, 0.2376], ["H", 0.4988, 0.8546, 0.2691], ["H", 0.5758, 0.0742, 0.8402], ["H", 0.2778, 0.0932, 0.8529], ["H", 0.4253, 0.2611, 0.8795], ["H", 0.8435, 0.4496, 0.893]]}, "definitions": "The barrier for holes is the channel's valence edge less the insulator's, and that for electrons is the insulator's conduction edge less the channel's. By our own rule, the glass's valence edge passes over one filled level for every 20 anions, which in oxides usually puts it 0.2 to 0.7 eV under the highest, and with nitrogen can put it further. Its conduction edge passes over up to as many empty levels that are spread over fewer than ten atoms.", "run_times": ["r²SCAN and HSE06 on the channel in our DFT code, 2 runs (3 to 12 atoms): 17 to 235 s each on 16 vCPUs (AMD EPYC, Intel Xeon).", "melt, quench and vibrations of the glass with PET-MAD, 6 runs (106 atoms): 2,102 to 2,278 s each on 4 vCPUs (AMD EPYC).", "r²SCAN relaxation of the glass in our DFT code, 6 runs (106 atoms): 373 to 878 s each on 16 vCPUs (AMD EPYC, Intel Xeon).", "levels of the glass in our DFT code, once with HSE06 and twice with dielectric-dependent PBE0, 6 runs (106 atoms): 499 to 894 s each on 16 vCPUs (AMD EPYC, Intel Xeon).", "melt and quench of the film with PET-MAD, 16 runs (145 atoms): 1,358 to 2,782 s each on 4 vCPUs (AMD EPYC, Intel Xeon).", "relaxation of the sheet on the film with PET-MAD and D3, 16 runs (181 atoms): 408 to 820 s each on 4 vCPUs (AMD EPYC, Intel Xeon).", "r²SCAN+rVV10 relaxation of the stack in our DFT code, 16 runs (181 atoms): 124 to 483 s each on 16 vCPUs (AMD EPYC, Intel Xeon)."]}